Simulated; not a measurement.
{"material": "monolayer WSSe (Se side down) on Ru(10-10)", "family": "contacts to monolayer semiconductors", "design": {"channel": "Se-down-WSSe", "contact": "Ru", "face": "(10-10)"}, "system": "monolayer WSSe (Se side down) on Ru(10-10)", "channel": "WSSe (Se side down)", "contact": "Ru", "contact_structure": "hcp", "contact_face": "(10-10)", "method": "One unstrained sheet on a slab of the contact, relaxed in r²SCAN+rVV10 by our DFT code, with 0.1 eV of Gaussian smearing, from a structure that the learned potential PET-MAD had chosen and relaxed. The free sheet's HSE06 band edges, with spin–orbit shifts from r²SCAN in VASP, are placed by the electrostatic potential at the sheet's innermost atoms. The values are the cells' weighted mean.", "check_against_measurements": {"summary": "Against published spectra of 18 monolayers on clean conductors (such as those of Bruix et al.), hole barriers were 0.20 eV off (root mean square, and 0.64 at worst), and the change from one channel to another 0.13 eV off, while three monolayer transistors' electron barriers (Xing et al. and Liu et al.) were 0.16 to 0.63 eV under the calculated ones. The change from one contact to another is much less sure: in those spectra it was 0.23 eV off, no better than predicting no change (0.20), and in devices, mostly of thicker flakes that were calculated as one sheet, it was 0.34 eV off against 0.42, a gain that rests on one laboratory's series, with only 5 of 14 large calculated changes measured at half their size or more. One more measured contact gave no result, as its relaxation didn't settle. A later comparison, with one spectrum each of MoSSe, WSSe, PtTe₂, phosphorene, arsenene and PbI₂ (such as that of Sakano et al.), was worse: their hole barriers were 0.38 eV off (0.73 for phosphorene), and a change of channel 0.41 eV, against 0.73 for predicting none. Beyond those, only the dichalcogenides of Mo and W, PtSe₂, InSe and GaSe were compared. The other properties, the metallic compounds and most of the other contacts weren't.", "properties": {"electron barrier": {"bar": "missed, with an error of 0.23 eV in a change of contact in spectra, against 0.20 for predicting no change, though it met the bar in devices and, over all the spectra, for a change of channel", "least_change_taken_as_resolved": "0.45 eV"}, "hole barrier": {"bar": "missed, with an error of 0.23 eV in a change of contact in spectra, against 0.20 for predicting no change, though it met the bar in devices and, over all the spectra, for a change of channel", "least_change_taken_as_resolved": "0.45 eV"}}, "failed": {"a barrier's change between two contacts, against spectra": "an error in a change of 0.23 eV, against a bar of 0.40 and 0.20 for predicting no change, though it beat that against devices"}}, "limits": "This is an ideal, clean and static contact to an undoped sheet, unlike a metal that is evaporated straight onto one. The free sheet's edges are moved rigidly, which leaves out the contact's screening of the gap and the mixing of their states. Barriers read from transistors can be far lower. Only pure Fe, Co and Ni have spin, and no charge density wave is looked for, though a contact's free top layer can relax into one. The sheet can shift one thin slab's work function by up to about 0.3 eV.", "notes": ["its edges are moved with the potential at its middle, so once carriers enter a band that lies on one side, the barriers can be off by about 0.3 eV"], "caution": "Some of these results are doubtful; see the notes after them.", "definitions": "The electron barrier is the sheet's conduction edge less the Fermi level, and the hole barrier the Fermi level less its valence edge. The spacing is between the two facing planes of atoms. The work of separation parts the two without letting either relax.", "free_sheet": {"structure": "Janus 2H", "lattice_A": [3.233, 3.233], "ionisation_energy_eV": 5.216, "electron_affinity_eV": 3.286}, "values": {"electron_barrier_eV": 0.996, "hole_barrier_eV": 0.934, "work_function_of_slab_underside_eV": 4.85, "vacuum_level_change_on_adding_sheet_eV": 0.114, "rigid_work_of_separation_J_per_m2": 1.281, "spacing_between_outer_planes_A": 2.344}, "cells": [{"contact_thickness": "8 planes", "contact_strains": [0.0247, -0.037], "area_A2": 90.52, "weight": 0.5, "values": {"electron_barrier_eV": 0.992, "hole_barrier_eV": 0.938, "work_function_of_slab_underside_eV": 4.844, "vacuum_level_change_on_adding_sheet_eV": 0.116, "rigid_work_of_separation_J_per_m2": 1.294, "spacing_between_outer_planes_A": 2.355}, "largest_force_eV_per_A": 0.026, "structure_from_learned_potential": {"cell_A": [[-1.616, 8.4, 0.0], [-9.699, -5.6, 0.0], [0.0, 0.0, 27.368]], "symbols": ["W", "S", "Se", "W", "S", "Se", "W", "S", "Se", "W", "S", "Se", "W", "S", "Se", "W", "S", "Se", "W", "S", "Se", "W", "S", "Se", "W", "S", "Se", "W", "S", "Se", "Ru", "Ru", "Ru", "Ru", "Ru", "Ru", "Ru", "Ru", "Ru", "Ru", "Ru", "Ru", "Ru", "Ru", "Ru", "Ru", "Ru", "Ru", "Ru", "Ru", "Ru", "Ru", "Ru", "Ru", "Ru", "Ru", "Ru", "Ru", "Ru", "Ru", "Ru", "Ru", "Ru", "Ru", "Ru", "Ru", "Ru", "Ru", "Ru", "Ru", "Ru", "Ru", "Ru", "Ru", "Ru", "Ru", "Ru", "Ru", "Ru", "Ru", "Ru", "Ru", "Ru", "Ru", "Ru", "Ru", "Ru", "Ru", "Ru", "Ru", "Ru", "Ru", "Ru", "Ru"], "positions_A": [[-19.074, 0.766, 18.817], [-19.079, 2.657, 20.316], [-19.075, 2.606, 17.077], [-20.686, 3.574, 18.761], [-20.707, 5.432, 20.318], [-20.647, 5.47, 17.076], [-15.846, 0.777, 18.808], [-15.835, 2.671, 20.294], [-15.884, 2.612, 17.055], [-17.47, 3.589, 18.772], [-17.447, 5.437, 20.344], [-17.455, 5.497, 17.098], [-19.062, 6.389, 18.833], [-19.07, 8.255, 20.368], [-19.074, 8.236, 17.133], [-14.236, 3.591, 18.731], [-14.216, 5.426, 20.31], [-14.25, 5.502, 17.058], [-15.839, 6.393, 18.816], [-15.817, 8.268, 20.329], [-15.855, 8.239, 17.096], [-10.992, 3.574, 18.774], [-11.003, 5.424, 20.332], [-10.975, 5.441, 17.1], [-12.606, 6.369, 18.784], [-12.606, 8.247, 20.297], [-12.578, 8.209, 17.047], [-14.215, 9.172, 18.746], [-14.244, 11.043, 20.266], [-14.222, 11.023, 16.994], [-0.819, 4.267, 14.676], [-0.019, -0.007, 14.612], [-3.408, 3.785, 14.689], [-2.614, -0.354, 14.607], [-6.059, 3.441, 14.679], [-5.23, -0.681, 14.643], [-8.715, 3.13, 14.651], [-7.881, -0.978, 14.668], [-8.779, -3.301, 13.923], [-9.603, 0.883, 13.875], [-1.692, 1.944, 13.892], [-2.545, 6.104, 13.887], [-4.333, 1.571, 13.88], [-5.157, 5.747, 13.923], [-6.966, 1.228, 13.879], [-6.161, -2.977, 13.933], [-9.194, -1.225, 12.395], [-10.002, 2.975, 12.395], [-2.122, 4.025, 12.395], [-1.313, -0.175, 12.395], [-4.748, 3.675, 12.395], [-3.94, -0.525, 12.395], [-7.375, 3.325, 12.395], [-6.567, -0.875, 12.395], [-7.476, -3.15, 11.603], [-8.284, 1.05, 11.603], [-10.103, -3.5, 11.603], [-10.911, 0.7, 11.603], [-3.031, 1.75, 11.603], [-3.839, 5.95, 11.603], [-5.658, 1.4, 11.603], [-4.85, -2.8, 11.603], [-7.88, -1.05, 10.003], [-8.689, 3.15, 10.003], [-10.507, -1.4, 10.003], [-11.316, 2.8, 10.003], [-3.435, 3.85, 10.003], [-2.627, -0.35, 10.003], [-6.062, 3.5, 10.003], [-5.254, -0.7, 10.003], [-6.163, -2.975, 9.214], [-6.971, 1.225, 9.214], [-8.79, -3.325, 9.214], [-9.598, 0.875, 9.214], [-1.718, 1.925, 9.214], [-2.526, 6.125, 9.214], [-4.344, 1.575, 9.214], [-5.153, 5.775, 9.214], [-6.567, -0.875, 7.694], [-7.375, 3.325, 7.694], [-9.194, -1.225, 7.694], [-10.002, 2.975, 7.694], [-2.122, 4.025, 7.694], [-1.313, -0.175, 7.694], [-4.748, 3.675, 7.694], [-3.94, -0.525, 7.694], [-4.85, -2.8, 7.0], [-5.658, 1.4, 7.0], [-7.476, -3.15, 7.0], [-8.284, 1.05, 7.0], [-10.103, -3.5, 7.0], [-10.911, 0.7, 7.0], [-3.031, 1.75, 7.0], [-3.839, 5.95, 7.0]]}, "structure_after_dft": {"cell_A": [[-1.616, 8.4, 0.0], [-9.699, -5.6, 0.0], [0.0, 0.0, 27.368]], "symbols": ["W", "S", "Se", "W", "S", "Se", "W", "S", "Se", "W", "S", "Se", "W", "S", "Se", "W", "S", "Se", "W", "S", "Se", "W", "S", "Se", "W", "S", "Se", "W", "S", "Se", "Ru", "Ru", "Ru", "Ru", "Ru", "Ru", "Ru", "Ru", "Ru", "Ru", "Ru", "Ru", "Ru", "Ru", "Ru", "Ru", "Ru", "Ru", "Ru", "Ru", "Ru", "Ru", "Ru", "Ru", "Ru", "Ru", "Ru", "Ru", "Ru", "Ru", "Ru", "Ru", "Ru", "Ru", "Ru", "Ru", "Ru", "Ru", "Ru", "Ru", "Ru", "Ru", "Ru", "Ru", "Ru", "Ru", "Ru", "Ru", "Ru", "Ru", "Ru", "Ru", "Ru", "Ru", "Ru", "Ru", "Ru", "Ru", "Ru", "Ru", "Ru", "Ru", "Ru", "Ru"], "positions_A": [[-19.083, 0.732, 18.772], [-19.086, 2.629, 20.267], [-19.078, 2.578, 17.051], [-20.692, 3.552, 18.725], [-20.727, 5.422, 20.258], [-20.645, 5.454, 17.035], [-15.846, 0.743, 18.756], [-15.836, 2.642, 20.238], [-15.9, 2.589, 17.012], [-17.473, 3.567, 18.736], [-17.46, 5.418, 20.299], [-17.467, 5.49, 17.072], [-19.073, 6.387, 18.797], [-19.072, 8.244, 20.324], [-19.077, 8.214, 17.059], [-14.248, 3.573, 18.679], [-14.225, 5.396, 20.265], [-14.26, 5.49, 17.03], [-15.847, 6.385, 18.786], [-15.825, 8.254, 20.29], [-15.858, 8.203, 17.008], [-11.003, 3.578, 18.713], [-11.006, 5.397, 20.291], [-10.982, 5.436, 17.015], [-12.603, 6.339, 18.752], [-12.618, 8.227, 20.246], [-12.581, 8.186, 17.018], [-14.239, 9.138, 18.699], [-14.252, 11.025, 20.197], [-14.235, 10.998, 16.943], [-0.814, 4.285, 14.722], [-0.032, -0.004, 14.614], [-3.401, 3.77, 14.732], [-2.605, -0.357, 14.618], [-6.068, 3.426, 14.691], [-5.23, -0.654, 14.645], [-8.727, 3.112, 14.657], [-7.872, -0.955, 14.673], [-8.778, -3.299, 13.978], [-9.61, 0.868, 13.896], [-1.695, 1.956, 13.92], [-2.546, 6.088, 13.914], [-4.335, 1.587, 13.9], [-5.163, 5.754, 13.964], [-6.974, 1.234, 13.893], [-6.16, -2.974, 14.002], [-9.194, -1.225, 12.411], [-10.002, 2.975, 12.411], [-2.122, 4.025, 12.411], [-1.313, -0.175, 12.411], [-4.748, 3.675, 12.411], [-3.94, -0.525, 12.411], [-7.375, 3.325, 12.411], [-6.567, -0.875, 12.411], [-7.476, -3.15, 11.639], [-8.284, 1.05, 11.639], [-10.103, -3.5, 11.639], [-10.911, 0.7, 11.639], [-3.031, 1.75, 11.639], [-3.839, 5.95, 11.639], [-5.658, 1.4, 11.639], [-4.85, -2.8, 11.639], [-7.88, -1.05, 10.025], [-8.689, 3.15, 10.025], [-10.507, -1.4, 10.025], [-11.316, 2.8, 10.025], [-3.435, 3.85, 10.025], [-2.627, -0.35, 10.025], [-6.062, 3.5, 10.025], [-5.254, -0.7, 10.025], [-6.163, -2.975, 9.234], [-6.971, 1.225, 9.234], [-8.79, -3.325, 9.234], [-9.598, 0.875, 9.234], [-1.718, 1.925, 9.234], [-2.526, 6.125, 9.234], [-4.344, 1.575, 9.234], [-5.153, 5.775, 9.234], [-6.567, -0.875, 7.712], [-7.375, 3.325, 7.712], [-9.194, -1.225, 7.712], [-10.002, 2.975, 7.712], [-2.122, 4.025, 7.712], [-1.313, -0.175, 7.712], [-4.748, 3.675, 7.712], [-3.94, -0.525, 7.712], [-4.85, -2.8, 7.009], [-5.658, 1.4, 7.009], [-7.476, -3.15, 7.009], [-8.284, 1.05, 7.009], [-10.103, -3.5, 7.009], [-10.911, 0.7, 7.009], [-3.031, 1.75, 7.009], [-3.839, 5.95, 7.009]]}}, {"contact_thickness": "10 planes", "contact_strains": [0.0247, -0.037], "area_A2": 90.52, "weight": 0.5, "values": {"electron_barrier_eV": 1.001, "hole_barrier_eV": 0.929, "work_function_of_slab_underside_eV": 4.856, "vacuum_level_change_on_adding_sheet_eV": 0.112, "rigid_work_of_separation_J_per_m2": 1.268, "spacing_between_outer_planes_A": 2.333}, "largest_force_eV_per_A": 0.034, "structure_from_learned_potential": {"cell_A": [[-1.616, 8.4, 0.0], [-9.699, -5.6, 0.0], [0.0, 0.0, 29.728]], "symbols": ["W", "S", "Se", "W", "S", "Se", "W", "S", "Se", "W", "S", "Se", "W", "S", "Se", "W", "S", "Se", "W", "S", "Se", "W", "S", "Se", "W", "S", "Se", "W", "S", "Se", "Ru", "Ru", "Ru", "Ru", "Ru", "Ru", "Ru", "Ru", "Ru", "Ru", "Ru", "Ru", "Ru", "Ru", "Ru", "Ru", "Ru", "Ru", "Ru", "Ru", "Ru", "Ru", "Ru", "Ru", "Ru", "Ru", "Ru", "Ru", "Ru", "Ru", "Ru", "Ru", "Ru", "Ru", "Ru", "Ru", "Ru", "Ru", "Ru", "Ru", "Ru", "Ru", "Ru", "Ru", "Ru", "Ru", "Ru", "Ru", "Ru", "Ru", "Ru", "Ru", "Ru", "Ru", "Ru", "Ru", "Ru", "Ru", "Ru", "Ru", "Ru", "Ru", "Ru", "Ru", "Ru", "Ru", "Ru", "Ru", "Ru", "Ru", "Ru", "Ru", "Ru", "Ru", "Ru", "Ru", "Ru", "Ru", "Ru", "Ru"], "positions_A": [[-7.764, -2.03, 21.178], [-7.77, -0.138, 22.677], [-7.764, -0.19, 19.436], [-9.376, 0.778, 21.12], [-9.398, 2.636, 22.677], [-9.338, 2.674, 19.436], [-4.536, -2.018, 21.169], [-4.525, -0.123, 22.654], [-4.574, -0.184, 19.416], [-6.16, 0.794, 21.132], [-6.137, 2.642, 22.704], [-6.146, 2.701, 19.458], [-7.752, 3.593, 21.193], [-7.76, 5.459, 22.728], [-7.764, 5.441, 19.494], [-2.926, 0.795, 21.091], [-2.906, 2.63, 22.669], [-2.941, 2.707, 19.416], [-4.529, 3.597, 21.175], [-4.507, 5.471, 22.689], [-4.547, 5.444, 19.456], [0.317, 0.778, 21.133], [0.306, 2.629, 22.691], [0.335, 2.646, 19.459], [-1.296, 3.574, 21.143], [-1.296, 5.451, 22.656], [-1.268, 5.414, 19.406], [-2.905, 6.376, 21.105], [-2.935, 8.248, 22.625], [-2.912, 8.227, 19.353], [-0.819, 4.266, 17.033], [-0.019, -0.007, 16.97], [-3.408, 3.784, 17.044], [-2.614, -0.354, 16.965], [-6.06, 3.442, 17.036], [-5.23, -0.681, 17.001], [-8.716, 3.131, 17.008], [-7.882, -0.979, 17.025], [-8.779, -3.302, 16.278], [-9.603, 0.883, 16.23], [-1.692, 1.943, 16.247], [-2.546, 6.104, 16.242], [-4.333, 1.57, 16.235], [-5.157, 5.747, 16.279], [-6.966, 1.228, 16.234], [-6.16, -2.977, 16.288], [-9.194, -1.225, 14.754], [-10.002, 2.975, 14.754], [-2.122, 4.025, 14.754], [-1.313, -0.175, 14.754], [-4.748, 3.675, 14.754], [-3.94, -0.525, 14.754], [-7.375, 3.325, 14.754], [-6.567, -0.875, 14.754], [-7.476, -3.15, 13.954], [-8.284, 1.05, 13.954], [-10.103, -3.5, 13.954], [-10.911, 0.7, 13.954], [-3.031, 1.75, 13.954], [-3.839, 5.95, 13.954], [-5.658, 1.4, 13.954], [-4.85, -2.8, 13.954], [-7.88, -1.05, 12.374], [-8.689, 3.15, 12.374], [-10.507, -1.4, 12.374], [-11.316, 2.8, 12.374], [-3.435, 3.85, 12.374], [-2.627, -0.35, 12.374], [-6.062, 3.5, 12.374], [-5.254, -0.7, 12.374], [-6.163, -2.975, 11.588], [-6.971, 1.225, 11.588], [-8.79, -3.325, 11.588], [-9.598, 0.875, 11.588], [-1.718, 1.925, 11.588], [-2.526, 6.125, 11.588], [-4.344, 1.575, 11.588], [-5.153, 5.775, 11.588], [-6.567, -0.875, 10.01], [-7.375, 3.325, 10.01], [-9.194, -1.225, 10.01], [-10.002, 2.975, 10.01], [-2.122, 4.025, 10.01], [-1.313, -0.175, 10.01], [-4.748, 3.675, 10.01], [-3.94, -0.525, 10.01], [-4.85, -2.8, 9.212], [-5.658, 1.4, 9.212], [-7.476, -3.15, 9.212], [-8.284, 1.05, 9.212], [-10.103, -3.5, 9.212], [-10.911, 0.7, 9.212], [-3.031, 1.75, 9.212], [-3.839, 5.95, 9.212], [-5.254, -0.7, 7.692], [-6.062, 3.5, 7.692], [-7.88, -1.05, 7.692], [-8.689, 3.15, 7.692], [-10.507, -1.4, 7.692], [-11.316, 2.8, 7.692], [-3.435, 3.85, 7.692], [-2.627, -0.35, 7.692], [-5.153, 5.775, 7.0], [-4.344, 1.575, 7.0], [-6.163, -2.975, 7.0], [-6.971, 1.225, 7.0], [-8.79, -3.325, 7.0], [-9.598, 0.875, 7.0], [-1.718, 1.925, 7.0], [-2.526, 6.125, 7.0]]}, "structure_after_dft": {"cell_A": [[-1.616, 8.4, 0.0], [-9.699, -5.6, 0.0], [0.0, 0.0, 29.728]], "symbols": ["W", "S", "Se", "W", "S", "Se", "W", "S", "Se", "W", "S", "Se", "W", "S", "Se", "W", "S", "Se", "W", "S", "Se", "W", "S", "Se", "W", "S", "Se", "W", "S", "Se", "Ru", "Ru", "Ru", "Ru", "Ru", "Ru", "Ru", "Ru", "Ru", "Ru", "Ru", "Ru", "Ru", "Ru", "Ru", "Ru", "Ru", "Ru", "Ru", "Ru", "Ru", "Ru", "Ru", "Ru", "Ru", "Ru", "Ru", "Ru", "Ru", "Ru", "Ru", "Ru", "Ru", "Ru", "Ru", "Ru", "Ru", "Ru", "Ru", "Ru", "Ru", "Ru", "Ru", "Ru", "Ru", "Ru", "Ru", "Ru", "Ru", "Ru", "Ru", "Ru", "Ru", "Ru", "Ru", "Ru", "Ru", "Ru", "Ru", "Ru", "Ru", "Ru", "Ru", "Ru", "Ru", "Ru", "Ru", "Ru", "Ru", "Ru", "Ru", "Ru", "Ru", "Ru", "Ru", "Ru", "Ru", "Ru", "Ru", "Ru"], "positions_A": [[-7.767, -2.058, 21.114], [-7.772, -0.166, 22.616], [-7.762, -0.206, 19.399], [-9.378, 0.761, 21.075], [-9.416, 2.632, 22.603], [-9.334, 2.659, 19.38], [-4.532, -2.055, 21.098], [-4.521, -0.157, 22.584], [-4.584, -0.204, 19.359], [-6.159, 0.774, 21.087], [-6.144, 2.626, 22.647], [-6.154, 2.69, 19.419], [-7.758, 3.591, 21.143], [-7.758, 5.451, 22.666], [-7.762, 5.418, 19.401], [-2.932, 0.777, 21.027], [-2.908, 2.604, 22.61], [-2.944, 2.69, 19.375], [-4.532, 3.585, 21.129], [-4.512, 5.456, 22.631], [-4.538, 5.404, 19.348], [0.308, 0.786, 21.056], [0.308, 2.609, 22.63], [0.331, 2.651, 19.355], [-1.291, 3.553, 21.093], [-1.306, 5.436, 22.594], [-1.267, 5.405, 19.362], [-2.924, 6.345, 21.046], [-2.936, 8.231, 22.544], [-2.923, 8.203, 19.286], [-0.797, 4.248, 17.096], [-0.031, -0.005, 16.981], [-3.418, 3.801, 17.105], [-2.606, -0.356, 16.986], [-6.077, 3.442, 17.052], [-5.226, -0.664, 17.005], [-8.734, 3.132, 17.02], [-7.862, -0.974, 17.035], [-8.783, -3.298, 16.309], [-9.604, 0.868, 16.248], [-1.709, 1.957, 16.264], [-2.532, 6.087, 16.26], [-4.339, 1.589, 16.249], [-5.155, 5.753, 16.298], [-6.974, 1.234, 16.243], [-6.158, -2.974, 16.333], [-9.194, -1.225, 14.761], [-10.002, 2.975, 14.761], [-2.122, 4.025, 14.761], [-1.313, -0.175, 14.761], [-4.748, 3.675, 14.761], [-3.94, -0.525, 14.761], [-7.375, 3.325, 14.761], [-6.567, -0.875, 14.761], [-7.476, -3.15, 13.977], [-8.284, 1.05, 13.977], [-10.103, -3.5, 13.977], [-10.911, 0.7, 13.977], [-3.031, 1.75, 13.977], [-3.839, 5.95, 13.977], [-5.658, 1.4, 13.977], [-4.85, -2.8, 13.977], [-7.88, -1.05, 12.402], [-8.689, 3.15, 12.402], [-10.507, -1.4, 12.402], [-11.316, 2.8, 12.402], [-3.435, 3.85, 12.402], [-2.627, -0.35, 12.402], [-6.062, 3.5, 12.402], [-5.254, -0.7, 12.402], [-6.163, -2.975, 11.611], [-6.971, 1.225, 11.611], [-8.79, -3.325, 11.611], [-9.598, 0.875, 11.611], [-1.718, 1.925, 11.611], [-2.526, 6.125, 11.611], [-4.344, 1.575, 11.611], [-5.153, 5.775, 11.611], [-6.567, -0.875, 10.052], [-7.375, 3.325, 10.052], [-9.194, -1.225, 10.052], [-10.002, 2.975, 10.052], [-2.122, 4.025, 10.052], [-1.313, -0.175, 10.052], [-4.748, 3.675, 10.052], [-3.94, -0.525, 10.052], [-4.85, -2.8, 9.253], [-5.658, 1.4, 9.253], [-7.476, -3.15, 9.253], [-8.284, 1.05, 9.253], [-10.103, -3.5, 9.253], [-10.911, 0.7, 9.253], [-3.031, 1.75, 9.253], [-3.839, 5.95, 9.253], [-5.254, -0.7, 7.725], [-6.062, 3.5, 7.725], [-7.88, -1.05, 7.725], [-8.689, 3.15, 7.725], [-10.507, -1.4, 7.725], [-11.316, 2.8, 7.725], [-3.435, 3.85, 7.725], [-2.627, -0.35, 7.725], [-5.153, 5.775, 7.008], [-4.344, 1.575, 7.008], [-6.163, -2.975, 7.008], [-6.971, 1.225, 7.008], [-8.79, -3.325, 7.008], [-9.598, 0.875, 7.008], [-1.718, 1.925, 7.008], [-2.526, 6.125, 7.008]]}}], "notes_on_the_results": {"notes": ["the sheet is polar, so its ionisation energy and affinity are those of the side that faces the contact; on the free sheet's far side the vacuum level differs from that side's by +0.71 eV, in r²SCAN", "the sheet is chemically bound, by over 1 J/m², so mixed states may lie in its gap, and the barriers only say where the free sheet's edges would lie"]}, "run_times": ["starting structure from the learned potential PET-MAD, 2 runs (94 to 110 atoms): 64 to 83 s each on 16 vCPUs (AMD EPYC).", "r²SCAN+rVV10 relaxation in our DFT code (94 atoms): 407 s on 16 vCPUs (AMD EPYC).", "r²SCAN+rVV10 single point in our DFT code, 2 runs (94 to 110 atoms): 135 to 174 s each on 60 vCPUs (AMD EPYC, Intel Xeon).", "r²SCAN+rVV10 single points on the whole and its two parts in our DFT code (94 atoms): 265 s on 16 vCPUs (AMD EPYC).", "r²SCAN+rVV10 relaxation in our DFT code (110 atoms): 214 s on 60 vCPUs (AMD EPYC).", "r²SCAN+rVV10 single points on the whole and its two parts in our DFT code (110 atoms): 164 s on 60 vCPUs (AMD EPYC)."]}